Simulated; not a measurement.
{"formula": "MgSiO3", "space_group": "C2/c", "property": "point defect", "of": {"defect": "F on O's site", "site": ["O", "8f", 0.1211, 0.2656, 0.1322]}, "method": {"name": "HSE06 supercell at one k-point, with the atoms held where r²SCAN left them after a search in PBEsol, and corrected for its size", "program": "VASP 6.6.1, with our DFT code for the band gap and the permittivities, and pydefect 0.10.1 for the correction", "known_error": "Twenty donors' levels were 0.13 eV from measured ones on average, but the eight deeper than 0.1 eV were 0.3 off and the worst 1.2."}, "notes": ["Charges from +1 to −1 were calculated, in a supercell of 80 atoms whose images lie 9.6 Å apart. There, at one mean-value k-point, away from Γ, VASP relaxed twelve defect structures with PBEsol, and then, with r²SCAN, the best at each charge that the defect held. A relaxation stops, often at its first step in the second functional, once it is predicted to gain under 4 meV more in the first or 8 meV in the second, and that gain is counted. One that runs out of steps may have up to 50 meV left. The size correction (after Kumagai and Oba) uses a static permittivity of 6.1 to 8.3 by axis. Of three sites it is on the one that is lowest at a charge of +1, by 0.36 and 1.21 eV in PBEsol. Its other charges were started only there, and on another site its levels may differ.", "Only the nearest neighbours are listed, so longer bonds may be left out.", "The remaining notes are on the crystal's structure and ground state.", "A real form can lie above another if it is made at high pressure or temperature. DFT can also misrank two forms, as r²SCAN puts rutile above anatase, and hcp Co above bcc.", "The gap in r²SCAN is typically 20 to 30% too narrow, by our tests."], "caution": "Some of these results are doubtful; see the notes after them.", "structure": {"cell": {"a": 9.39, "b": 8.818, "c": 4.993, "beta": 102.45}, "sites": [["Mg", "4e", 0, 0.0958, 0.25], ["Mg", "4e", 0, 0.7286, 0.25], ["Si", "8f", 0.2017, 0.4095, 0.2853], ["O", "8f", 0.1211, 0.2656, 0.1322], ["O", "8f", 0.1218, 0.0916, 0.6408], ["O", "8f", 0.1469, 0.4419, 0.5785]], "relaxed_in": "r²SCAN", "starting_structure": "a calculated one from the Materials Project"}, "values": {"host_band_gap_eV": 6.64, "stable_charges": [1, -1], "transition_levels": [{"charges": "+1/-1", "above_valence_band_eV": 5.33, "below_conduction_band_eV": 1.3}]}, "ground_state": {"method": "r²SCAN", "program": "our DFT code", "energy_above_hull_meV_per_atom": 9, "magnetic_order": "none"}, "notes_on_the_results": {"notes": ["VASP then ran HSE06 on three of the defect's structures and on the perfect cell, with the atoms held. Those are the states that were stable in r²SCAN or might become so, and the hybrid hasn't tested any other charge. The valence-band top is the perfect cell's highest level, moved by r²SCAN's step from its k-point to the true top, and the gap of 6.6 eV is HSE06's by our DFT code.", "As the Fermi level rises through the gap, the defect's charge goes from +1 to −1. (+1/−1) lies 5.33 eV above the valence-band top and 1.30 eV below the conduction-band bottom. It takes more than one electron at once (negative U), and there the charge 0 lies 0.63 eV higher.", "Counting from the valence-band top, the study from r²SCAN's energies, in the same gap, has (+1/0) at 4.96 eV; (0/−1) unsettled at 5.70 eV. That study's energy at a charge of 0 isn't plain r²SCAN's, whose self-interaction tends to spread a carrier. The trapped electron's energy is taken from its orbital, as calculated in the same structure without that carrier. Not all of that study's levels are settled.", "At a charge of +1, it has 1 Si at 1.66 Å and 2 Mg at 2.19 to 2.28 Å, where O had 1 Si at 1.59 Å and 2 Mg at 2.00 to 2.04 Å. At a charge of −1, it has 1 Si at 1.85 Å and 2 Mg at 1.91 to 2.16 Å, where O had 1 Si at 1.59 Å and 2 Mg at 2.00 to 2.04 Å, and lies 0.3 Å off the site, and one Si atom has moved 0.9 Å towards the defect's site.", "With self-interaction taken out, the study in r²SCAN traps an electron 1.67 eV from the conduction-band bottom, at a charge of 0. Methods can differ by half an eV or more on such a carrier, even on one structure.", "HSE06 often makes so wide a gap too narrow, by a few tenths of an eV or, in the widest, by over 2 eV, so levels may lie further from one edge or both than is given, and one just inside the true gap may be missed.", "The remaining notes are on the crystal's structure and ground state.", "The crystal lies 9 meV per atom above another structure of this formula, a measured one (COD 1548551) in space group P2_1/c."]}, "run_times": {"this_property": ["Our DFT code, r²SCAN single point (20 atoms, 48 k-points): 9 s on 4 vCPUs (AMD EPYC).", "Our DFT code, HSE06 single point with band energies (20 atoms, 36 k-points, bands at 1 k-point): 38 s on 16 vCPUs (AMD EPYC).", "Our DFT code, r²SCAN single point with band energies (20 atoms, 90 k-points, bands at 4 k-points): 12 s on 4 vCPUs (AMD EPYC).", "Our DFT code, r²SCAN DFPT Γ-point phonons, permittivity and Born charges with their ground state (20 atoms, 48 k-points, further k-points of its own for the field's response): 43 s on 16 vCPUs (AMD EPYC).", "pydefect, finite-size charge corrections, 16 runs: 2 to 5 s each on 4 vCPUs (AMD EPYC), summing to 49 s.", "Its runs, timed or not, include those on the perfect crystal, and the semilocal search for the defect's structures."]}}